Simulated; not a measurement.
{"material": "Y2Ni2In", "space_group": "Cmmm (65)", "method": "Plane-wave PAW DFT in our DFT code, on a perfect, fully ordered crystal, which may really be disordered, or stable only at another pressure or temperature. The main method, r²SCAN, relaxed it at 0 K within its space group, and searched its primitive cell for a lower electronic or magnetic state. Its Fermi surface is in r²SCAN, PBEsol, LAK (the meta-GGA of Lebeda, Aschebrock and Kümmel), HSE06 and r²SCAN with spin–orbit coupling, all from that structure and any moments, with no further search. Spin–orbit coupling is left out unless it's named. The interpolated bands were cut into sheets at a row of energies, for a thermal mean at 295 K, and Chambers's formula was summed over the electrons' semiclassical orbits on them, without magnetic breakdown. Except in any section on phonons, the scattering isn't calculated. Every state is assumed to have either the same mean free path λ or the same relaxation time, whose size then cancels from the weak-field Hall coefficient. In LAK and r²SCAN with spin–orbit coupling the sheets are the program's coarser ones, since the run with the usual ones failed. The Hall tensors for assumed scattering in LAK and r²SCAN with spin–orbit coupling, at 295 K, and any bands' parts of them, come instead from further runs, in which our own code summed the weak-field limit of Chambers's formula over the sheets' triangles, with no orbits. Those sheets were cut at the usual accuracy.", "definitions": "The Hall tensor R is that of E = (R B) × J, and is negative for electrons. Its mean is a third of its trace. The Hall density is 1/|eR|, from that mean, and counts the carriers only for a single round pocket. ρλ is the resistivity times an equal path, and its mean is that of the mean conductivity. The Hall mobility is the size of the mean R over the mean resistivity, so in an anisotropic metal it mixes directions. It's left out where the anisotropy is extreme, or puts it above the mobility for every choice of axes. The ballistic conductance is per area of the named plane. x lies along a, y in the plane of a and b, and z at right angles to both.", "tests": "Our tests, as shares of a Hall tensor's largest component (or of 0.5e-10 m³/C, if that is more), for assumed scattering: in the main method, finer meshes and sheets moved about 4,000 metals' tensors at 0 K by a median 0.3%, about one in 100 by over 10%, and the worst by 56%. Our own sum over the triangles stands in for the orbits where the usual sheets failed, where ρλ differs over tenfold between directions, or where the tensors at 0 and 295 K lie very far apart. In PBEsol, VASP with BoltzTraP2 repeated 131 cells of up to 8 atoms within a median 2.5% for equal paths and 5% for equal times, though a tenth were over about 20% off, and the worst 73%. The finer settings moved the mean transverse magnetoresistance at 100 T nm by a median 0.3% of itself and up to 20%, where it's over 0.001%. HSE06's k-mesh is twice as coarse as the others', and neither it nor the phonons' meshes were tested.", "lab_check": "Our Hall coefficients missed their lab check, which was fixed beforehand for equal paths. In 15 nonmagnetic compounds at room temperature, two of them silicides and none an aluminide, the main method's differed from the measured ones by a median 59%, with one sign wrong, and 5 of 14 elements' signs were wrong too. For equal times the compounds' differed by 57%, with no sign wrong. With the phonons' own scattering they differed by 39%, with no sign wrong, in the 14 that gave a value. Most of the measurements are of films or were read off figures, and three doubtful ones were left out. Other studies of three of our worst misses, which we looked for only afterwards, differ from those used by up to tenfold and lie nearer to ours, so these figures may overstate our errors up to twofold.", "doubts": ["Some of these results are doubtful; see the notes after them."], "with_the_phonons'_scattering": "Its phonons weren't calculated, so its stability is unchecked too.", "Hall_coefficient_at_295_K_for_assumed_scattering_1e-10_m3_C": {"r²SCAN": {"equal_mean_free_paths": {"field along a": -2.8, "field along b": 0.271, "field along c": 0.422, "mean": -0.702}, "equal_relaxation_times": {"field along a": -2.64, "field along b": -0.149, "field along c": -1.22, "mean": -1.34}}, "PBEsol": {"equal_mean_free_paths": {"field along a": -2.55, "field along b": 0.538, "field along c": 0.21, "mean": -0.602}, "equal_relaxation_times": {"field along a": -2.74, "field along b": -0.079, "field along c": -1.43, "mean": -1.42}}, "LAK": {"equal_mean_free_paths": {"field along a": -3.23, "field along b": -0.072, "field along c": 0.711, "mean": -0.862}, "equal_relaxation_times": {"field along a": -2.65, "field along b": -0.117, "field along c": -0.876, "mean": -1.22}}, "HSE06": {"equal_mean_free_paths": {"field along a": -3.59, "field along b": -0.558, "field along c": -0.38, "mean": -1.51}, "equal_relaxation_times": {"field along a": -3.21, "field along b": -0.65, "field along c": -1.49, "mean": -1.78}}, "r²SCAN with spin–orbit coupling": {"equal_mean_free_paths": {"field along a": -2.84, "field along b": 0.411, "field along c": 0.39, "mean": -0.681}, "equal_relaxation_times": {"field along a": -2.77, "field along b": -0.09, "field along c": -1.24, "mean": -1.37}}}, "its_mean_for_equal_paths": {"sign": "All 5 methods with a value have it negative, though they share that assumption.", "range_across_methods_1e-10_m3_C": 0.908, "as_percent_of_their_mean_size": 100.0}, "from_that_mean": {"r²SCAN": {"sign": "as of electrons", "Hall_density_1e22_per_cm3": 8.89, "Hall_density_per_atom": 1.81, "Hall_mobility_for_each_nm_of_path_cm2_V_s": 0.488}, "PBEsol": {"sign": "as of electrons", "Hall_density_1e22_per_cm3": 10.4, "Hall_density_per_atom": 2.11, "Hall_mobility_for_each_nm_of_path_cm2_V_s": 0.42}, "LAK": {"sign": "as of electrons", "Hall_density_1e22_per_cm3": 7.24, "Hall_density_per_atom": 1.47, "Hall_mobility_for_each_nm_of_path_cm2_V_s": 0.599}, "HSE06": {"sign": "as of electrons", "Hall_density_1e22_per_cm3": 4.14, "Hall_density_per_atom": 0.841, "Hall_mobility_for_each_nm_of_path_cm2_V_s": 1.06}, "r²SCAN with spin–orbit coupling": {"sign": "as of electrons", "Hall_density_1e22_per_cm3": 9.16, "Hall_density_per_atom": 1.86, "Hall_mobility_for_each_nm_of_path_cm2_V_s": 0.469}}, "by_band_in_r²SCAN_for_equal_paths": {"about": "The bands near the Fermi level, upwards in energy, but for those with next to no part. Two that a screw axis sticks together on a face of the zone count as one.", "bands": [{"percent_of_the_conductivity": 28.0, "part_of_the_mean_Hall_coefficient_1e-10_m3_C": 0.925}, {"percent_of_the_conductivity": 41.5, "part_of_the_mean_Hall_coefficient_1e-10_m3_C": 0.433}, {"percent_of_the_conductivity": 29.7, "part_of_the_mean_Hall_coefficient_1e-10_m3_C": -1.64}, {"percent_of_the_conductivity": 0.9, "part_of_the_mean_Hall_coefficient_1e-10_m3_C": -0.416}]}, "magnetoresistance": {"about": "The rise of the resistivity in a field, in % and to no finer than 0.001, for equal paths. It depends only on the field times the path. A mean is over fields and currents along x, y and z. These values have no lab check.", "transverse_mean": {"r²SCAN": {"100 T nm": 1.9, "1000 T nm": 50.0}, "PBEsol": {"100 T nm": 1.9, "1000 T nm": 50.0}, "LAK": {"100 T nm": 1.9, "1000 T nm": 49.0}, "HSE06": {"100 T nm": 2.1, "1000 T nm": 53.0}, "r²SCAN with spin–orbit coupling": {"100 T nm": 1.8, "1000 T nm": 49.0}}, "longitudinal_mean": {"r²SCAN": {"100 T nm": 0.79, "1000 T nm": 16.0}, "PBEsol": {"100 T nm": 0.79, "1000 T nm": 16.0}, "LAK": {"100 T nm": 0.76, "1000 T nm": 15.0}, "HSE06": {"100 T nm": 0.72, "1000 T nm": 16.0}, "r²SCAN with spin–orbit coupling": {"100 T nm": 0.69, "1000 T nm": 15.0}}, "in_r²SCAN_at_100_T_nm": {"field along x": {"current along x": 0.58, "current along y": 2.4, "current along z": 0.9}, "field along y": {"current along x": 2.4, "current along y": 1.3, "current along z": 2.8}, "field along z": {"current along x": 0.66, "current along y": 2.3, "current along z": 0.46}}}, "Fermi_surface": {"r²SCAN": {"rho_lambda_1e-16_ohm_m2": {"along a": 10.2, "along b": 32.4, "along c": 12.6, "mean": 14.4}, "mean_speed_1e5_m_s": 5.6, "ballistic_conductance_1e15_S_m2": {"(001)": 0.505, "(100)": 0.588, "(010)": 0.279, "(110)": 0.586, "(101)": 0.629, "(011)": 0.507, "(111)": 0.624}}, "PBEsol": {"rho_lambda_1e-16_ohm_m2": {"along a": 10.3, "along b": 30.4, "along c": 12.6, "mean": 14.3}, "mean_speed_1e5_m_s": 5.2, "ballistic_conductance_1e15_S_m2": {"(001)": 0.51, "(100)": 0.588, "(010)": 0.292, "(110)": 0.586, "(101)": 0.628, "(011)": 0.51, "(111)": 0.622}}, "LAK": {"rho_lambda_1e-16_ohm_m2": {"along a": 10.2, "along b": 33.5, "along c": 12.4, "mean": 14.4}, "mean_speed_1e5_m_s": 5.61, "ballistic_conductance_1e15_S_m2": {"(001)": 0.507, "(100)": 0.59, "(010)": 0.271, "(110)": 0.586, "(101)": 0.633, "(011)": 0.508, "(111)": 0.627}}, "HSE06": {"rho_lambda_1e-16_ohm_m2": {"along a": 10.2, "along b": 30.8, "along c": 12.4, "mean": 14.2}, "mean_speed_1e5_m_s": 6.94, "ballistic_conductance_1e15_S_m2": {"(001)": 0.503, "(100)": 0.591, "(010)": 0.282, "(110)": 0.585, "(101)": 0.635, "(011)": 0.511, "(111)": 0.628}}, "r²SCAN with spin–orbit coupling": {"rho_lambda_1e-16_ohm_m2": {"along a": 10.3, "along b": 32.9, "along c": 12.7, "mean": 14.5}, "mean_speed_1e5_m_s": 5.5, "ballistic_conductance_1e15_S_m2": {"(001)": 0.501, "(100)": 0.584, "(010)": 0.275, "(110)": 0.582, "(101)": 0.624, "(011)": 0.502, "(111)": 0.619}}}, "at_0_K": {"Hall_coefficient_1e-10_m3_C": {"r²SCAN": {"equal_mean_free_paths": {"field along a": -1.66, "field along b": 2.08, "field along c": 1.12, "mean": 0.514}, "equal_relaxation_times": {"field along a": -2.32, "field along b": 0.263, "field along c": -1.08, "mean": -1.04}}}, "largest_change_of_a_component_with_finer_meshes_and_sheets_in_r²SCAN": {"equal_mean_free_paths": {"1e-10_m3_C": 0.044, "percent_of_the_largest_component": 2.1}, "equal_relaxation_times": {"1e-10_m3_C": 0.015, "percent_of_the_largest_component": 0.6}}}, "copper_calculated_likewise": {"Hall_coefficient_at_295_K_1e-10_m3_C": {"with_the_phonons'_scattering": {"r²SCAN": -0.399, "PBEsol": -0.389, "RPBE": -0.477}, "equal_mean_free_paths": {"r²SCAN": -0.357, "PBEsol": -0.358, "LAK": -0.35, "HSE06": -0.375}, "equal_relaxation_times": {"r²SCAN": -0.452, "PBEsol": -0.453, "LAK": -0.444, "HSE06": -0.472}}, "transverse_magnetoresistance_at_100_T_nm_percent": {"r²SCAN": 0.027, "PBEsol": 0.027, "LAK": 0.027, "HSE06": 0.028}}, "structure_in_r²SCAN": {"conventional_cell": {"lengths_A": [3.8664, 14.2081, 3.7023], "angles_deg": [90.0, 90.0, 90.0]}, "primitive_vectors_A": [[1.9332, -7.104, 0.0], [1.9332, 7.104, 0.0], [0.0, 0.0, 3.7023]], "fractional_sites": [["Y", 0.8627, 0.1373, 0.0], ["Y", 0.1373, 0.8627, 0.0], ["Ni", 0.7004, 0.2996, 0.5], ["Ni", 0.2996, 0.7004, 0.5], ["In", 0.5, 0.5, 0.5]]}, "notes_on_the_results": {"doubts": ["In HSE06 the program warned of a possible lower state, with a gap or unpaired spins, though true metals can get that warning too. None was searched for.", "For a field along at least one axis, the Hall coefficient's sign depends on the scattering.", "In r²SCAN its bands' parts of the mean Hall coefficient for equal paths nearly cancel, so unequal scattering could change even its sign.", "In r²SCAN its ρλ differs 3.2-fold between directions, so a polycrystal's Hall coefficient can lie far from this mean."]}, "run_times": ["r²SCAN relaxation of the crystal, with a search for lower electronic states, in our DFT code (5 atoms): 188 s on 32 vCPUs (AMD EPYC).", "r²SCAN Fermi sheets at 295 K, with their orbits in a magnetic field, in our DFT code (5 atoms): 661 s on 16 vCPUs (Intel Xeon).", "r²SCAN Fermi sheets at 0 K, with their orbits in a magnetic field, in our DFT code, 2 runs (5 atoms): 39 to 96 s each on 16 vCPUs (Intel Xeon).", "PBEsol Fermi sheets at 295 K, with their orbits in a magnetic field, in our DFT code (5 atoms): 238 s on 16 vCPUs (Intel Xeon).", "LAK Fermi sheets at 295 K, with their orbits in a magnetic field, in our DFT code, in which at least one calculation stopped for want of memory: 236 s on 16 vCPUs (Intel Xeon).", "LAK Fermi sheets at 295 K, with their orbits in a magnetic field, in our DFT code (5 atoms): 50 s on 16 vCPUs (Intel Xeon).", "HSE06 Fermi sheets at 295 K, with their orbits in a magnetic field, in our DFT code (5 atoms): 212 s on 16 vCPUs (AMD EPYC).", "r²SCAN with spin–orbit coupling Fermi sheets at 295 K, with their orbits in a magnetic field, in our DFT code, in which at least one calculation stopped for want of memory: 203 s on 16 vCPUs (Intel Xeon).", "r²SCAN with spin–orbit coupling Fermi sheets at 295 K, with their orbits in a magnetic field, in our DFT code (5 atoms): 81 s on 16 vCPUs (AMD EPYC).", "LAK Fermi sheets at 295 K, for the sum over their triangles, in our DFT code (5 atoms): 538 s on 16 vCPUs (Intel Xeon).", "r²SCAN with spin–orbit coupling Fermi sheets at 295 K, for the sum over their triangles, in our DFT code (5 atoms): 442 s on 16 vCPUs (AMD EPYC)."]}